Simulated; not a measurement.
{"material": "amorphous La₀.₇Si₀.₃O₁.₆₅ on GaN", "family": "amorphous insulators on GaN and silicon carbide", "design": {"channel": "GaN", "host": "La", "guest": "Si", "share": 0.3, "nitrogen": 0}, "what": "one periodic stack of amorphous La₀.₇Si₀.₃O₁.₆₅ and GaN(0001), with two interfaces", "formula": "Ga120La28H18N120O75Si12", "method": "Quenched from the melt with the learned potential PET-MAD, and partly relaxed in r²SCAN with the channel's inner planes held. The barriers use this stack's line-up, HSE06 edges for the channel, and dielectric-dependent PBE0 edges for the vibrating glass. The channel is two mirrored halves, whose backs are capped with hydrogen and face each other across a gap.", "check_against_measurements": {"summary": "Barriers for holes were compared with 18 photoemission values from three groups, mostly of simple oxides on GaN. A change of insulator within one group's values was 0.63 eV off, against 1.03 eV for predicting no change, but among the metal oxides alone it was hardly better than predicting no change. Barriers for electrons failed the same check (1.6 eV off, no better than no change), and oxynitrides, the interface's own dipole and the other properties are unchecked.", "properties": {"barrier for holes": {"bar": "missed, with an error in a change of 0.63 eV, where 0.5 was allowed and predicting no change gives 1.03", "least_change_taken_as_resolved": "0.65 eV"}}, "failed": {"barrier for electrons": "an error in a change of 1.63 eV, against a bar of 0.50 and 1.60 for predicting no change"}}, "known_limit": "Against 12 measured cases on GaN and SiC, ten of this method's conduction edges were within about 0.8 eV, as often high as low. MgO's was about 3 eV too low, and that of an oxide of Al and Ti 1.5 eV too high. So a change in the barrier for electrons between insulators was no better than predicting none.", "caveats": ["By our own rule, a cell is partly crystallised if its cations' strongest Bragg peak is over half a perfect crystal's. Glassy ones have 0.15 to 0.4 of it, and some lie between.", "The hybrid's gaps of these glasses can miss those of real films by about 2 eV either way. Silica's is 9.9 eV against a measured 8.9 (Afanas'ev and Stesmans, 2000), and MgO's barriers on GaN are 2.3 eV for holes and 0.1 for electrons, against a measured 1.2 and 2.8 (Supardan and colleagues, 2019)."], "against_photoemission": "This very pair wasn't compared. In the check's La₂O₃ on GaN, the barrier for holes is 0.97 eV below one group's measured value. This design may miss by another amount.", "quench_ps": 13.8, "partly_crystallised": false, "strongest_bragg_peak_of_the_cations": 0.223, "barriers_ev": {"electrons": 2.237, "holes": 0.64}, "r2scan_gap_at_one_k_point_ev": 2.291, "largest_force_left_ev_angstrom": 0.102, "structure_from_learned_potential": {"lattice_angstrom": [[9.567, 5.524, 0.0], [-9.567, 5.524, 0.0], [0.0, 0.0, 47.931]], "sites_fractional": [["Ga", 0.9952, 0.4993, 0.5857], ["Ga", 0.1598, 0.8321, 0.5842], ["Ga", 0.9925, 0.9938, 0.5871], ["Ga", 0.1654, 0.333, 0.585], ["Ga", 0.3293, 0.666, 0.5832], ["Ga", 0.3302, 0.1685, 0.5833], ["Ga", 0.5016, 0.5034, 0.5838], ["Ga", 0.6634, 0.834, 0.588], ["Ga", 0.4946, 0.9972, 0.5852], ["Ga", 0.6636, 0.3322, 0.5833], ["Ga", 0.8311, 0.6636, 0.583], ["Ga", 0.8337, 0.1659, 0.5858], ["N", 0.1604, 0.6644, 0.5714], ["N", 0.3303, 0.0008, 0.5719], ["N", 0.1591, 0.163, 0.5723], ["N", 0.3315, 0.5003, 0.5715], ["N", 0.4984, 0.8334, 0.5721], ["N", 0.4986, 0.3342, 0.5708], ["N", 0.6663, 0.6702, 0.5722], ["N", 0.8292, 0.9976, 0.5726], ["N", 0.6633, 0.1628, 0.573], ["N", 0.831, 0.4969, 0.5704], ["N", 0.996, 0.8316, 0.5713], ["N", 0.0, 0.335, 0.5727], ["Ga", 0.1652, 0.666, 0.5309], ["Ga", 0.3332, 0.0, 0.5309], ["Ga", 0.1647, 0.1657, 0.5313], ["Ga", 0.3329, 0.4998, 0.5308], ["Ga", 0.5009, 0.8337, 0.5313], ["Ga", 0.5001, 0.3337, 0.5304], ["Ga", 0.6666, 0.6679, 0.5312], ["Ga", 0.8328, 0.9991, 0.5319], ["Ga", 0.6665, 0.1657, 0.5314], ["Ga", 0.8337, 0.4998, 0.5304], ["Ga", 0.9998, 0.8338, 0.5309], ["Ga", 0.0001, 0.3338, 0.5315], ["N", 0.0, 0.5, 0.5178], ["N", 0.1667, 0.8333, 0.5178], ["N", 0.0, 0.0, 0.5178], ["N", 0.1667, 0.3333, 0.5178], ["N", 0.3333, 0.6667, 0.5178], ["N", 0.3333, 0.1667, 0.5178], ["N", 0.5, 0.5, 0.5178], ["N", 0.6667, 0.8333, 0.5178], ["N", 0.5, 0.0, 0.5178], ["N", 0.6667, 0.3333, 0.5178], ["N", 0.8333, 0.6667, 0.5178], ["N", 0.8333, 0.1667, 0.5178], ["Ga", 0.0, 0.5, 0.477], ["Ga", 0.1667, 0.8333, 0.477], ["Ga", 0.0, 0.0, 0.477], ["Ga", 0.1667, 0.3333, 0.477], ["Ga", 0.3333, 0.6667, 0.477], ["Ga", 0.3333, 0.1667, 0.477], ["Ga", 0.5, 0.5, 0.477], ["Ga", 0.6667, 0.8333, 0.477], ["Ga", 0.5, 0.0, 0.477], ["Ga", 0.6667, 0.3333, 0.477], ["Ga", 0.8333, 0.6667, 0.477], ["Ga", 0.8333, 0.1667, 0.477], ["N", 0.1667, 0.6667, 0.4636], ["N", 0.3333, 1.0, 0.4636], ["N", 0.1667, 0.1667, 0.4636], ["N", 0.3333, 0.5, 0.4636], ["N", 0.5, 0.8333, 0.4636], ["N", 0.5, 0.3333, 0.4636], ["N", 0.6667, 0.6667, 0.4636], ["N", 0.8333, 1.0, 0.4636], ["N", 0.6667, 0.1667, 0.4636], ["N", 0.8333, 0.5, 0.4636], ["N", 0.0, 0.8333, 0.4636], ["N", 1.0, 0.3333, 0.4636], ["Ga", 0.1667, 0.6667, 0.4228], ["Ga", 0.3333, 1.0, 0.4228], ["Ga", 0.1667, 0.1667, 0.4228], ["Ga", 0.3333, 0.5, 0.4228], ["Ga", 0.5, 0.8333, 0.4228], ["Ga", 0.5, 0.3333, 0.4228], ["Ga", 0.6667, 0.6667, 0.4228], ["Ga", 0.8333, 1.0, 0.4228], ["Ga", 0.6667, 0.1667, 0.4228], ["Ga", 0.8333, 0.5, 0.4228], ["Ga", 0.0, 0.8333, 0.4228], ["Ga", 1.0, 0.3333, 0.4228], ["N", 0.0, 0.5, 0.4095], ["N", 0.1667, 0.8333, 0.4095], ["N", 0.0, 0.0, 0.4095], ["N", 0.1667, 0.3333, 0.4095], ["N", 0.3333, 0.6667, 0.4095], ["N", 0.3333, 0.1667, 0.4095], ["N", 0.5, 0.5, 0.4095], ["N", 0.6667, 0.8333, 0.4095], ["N", 0.5, 0.0, 0.4095], ["N", 0.6667, 0.3333, 0.4095], ["N", 0.8333, 0.6667, 0.4095], ["N", 0.8333, 0.1667, 0.4095], ["Ga", 0.0, 0.5, 0.3686], ["Ga", 0.1667, 0.8333, 0.3686], ["Ga", 0.0, 0.0, 0.3686], ["Ga", 0.1667, 0.3333, 0.3686], ["Ga", 0.3333, 0.6667, 0.3686], ["Ga", 0.3333, 0.1667, 0.3686], ["Ga", 0.5, 0.5, 0.3686], ["Ga", 0.6667, 0.8333, 0.3686], ["Ga", 0.5, 0.0, 0.3686], ["Ga", 0.6667, 0.3333, 0.3686], ["Ga", 0.8333, 0.6667, 0.3686], ["Ga", 0.8333, 0.1667, 0.3686], ["N", 0.1667, 0.6667, 0.3553], ["N", 0.3333, 1.0, 0.3553], ["N", 0.1667, 0.1667, 0.3553], ["N", 0.3333, 0.5, 0.3553], ["N", 0.5, 0.8333, 0.3553], ["N", 0.5, 0.3333, 0.3553], ["N", 0.6667, 0.6667, 0.3553], ["N", 0.8333, 1.0, 0.3553], ["N", 0.6667, 0.1667, 0.3553], ["N", 0.8333, 0.5, 0.3553], ["N", 0.0, 0.8333, 0.3553], ["N", 1.0, 0.3333, 0.3553], ["H", 0.3333, 1.0, 0.334], ["H", 0.1667, 0.1667, 0.334], ["H", 0.3333, 0.5, 0.334], ["H", 0.5, 0.8333, 0.334], ["H", 0.6667, 0.6667, 0.334], ["H", 0.6667, 0.1667, 0.334], ["H", 0.8333, 0.5, 0.334], ["H", 0.0, 0.8333, 0.334], ["H", 1.0, 0.3333, 0.334], ["Ga", 0.9944, 0.4914, 0.9988], ["Ga", 0.1664, 0.8293, 0.0089], ["Ga", 0.0006, 0.0011, 0.9999], ["Ga", 0.1677, 0.3379, 0.9987], ["Ga", 0.3386, 0.6701, 0.9988], ["Ga", 0.3315, 0.1653, 0.0034], ["Ga", 0.5055, 0.5039, 1.0], ["Ga", 0.6723, 0.8309, 0.0], ["Ga", 0.5005, 0.9977, 0.0041], ["Ga", 0.6611, 0.3282, 0.0002], ["Ga", 0.8376, 0.6626, 0.9995], ["Ga", 0.8257, 0.1593, 0.9988], ["N", 0.1639, 0.6599, 0.0128], ["N", 0.3315, 0.9973, 0.0157], ["N", 0.1663, 0.1697, 0.0132], ["N", 0.3351, 0.5027, 0.0127], ["N", 0.5041, 0.8322, 0.0139], ["N", 0.4984, 0.333, 0.0143], ["N", 0.6748, 0.6665, 0.0137], ["N", 0.8351, 0.9987, 0.0137], ["N", 0.666, 0.1662, 0.0145], ["N", 0.8306, 0.4941, 0.0127], ["N", 0.0, 0.8323, 0.0135], ["N", 0.9966, 0.3285, 0.0122], ["Ga", 0.1665, 0.6628, 0.0548], ["Ga", 0.3347, 0.0014, 0.0564], ["Ga", 0.166, 0.1677, 0.0542], ["Ga", 0.3336, 0.4999, 0.0536], ["Ga", 0.5009, 0.8323, 0.0545], ["Ga", 0.5009, 0.3345, 0.0546], ["Ga", 0.6676, 0.6667, 0.0542], ["Ga", 0.8331, 0.0001, 0.0541], ["Ga", 0.6682, 0.1678, 0.0548], ["Ga", 0.8329, 0.4991, 0.0539], ["Ga", 0.9974, 0.8334, 0.0551], ["Ga", 0.9994, 0.332, 0.0534], ["N", 0.0, 0.5, 0.0675], ["N", 0.1667, 0.8333, 0.0675], ["N", 0.0, 0.0, 0.0675], ["N", 0.1667, 0.3333, 0.0675], ["N", 0.3333, 0.6667, 0.0675], ["N", 0.3333, 0.1667, 0.0675], ["N", 0.5, 0.5, 0.0675], ["N", 0.6667, 0.8333, 0.0675], ["N", 0.5, 0.0, 0.0675], ["N", 0.6667, 0.3333, 0.0675], ["N", 0.8333, 0.6667, 0.0675], ["N", 0.8333, 0.1667, 0.0675], ["Ga", 0.0, 0.5, 0.1084], ["Ga", 0.1667, 0.8333, 0.1084], ["Ga", 0.0, 0.0, 0.1084], ["Ga", 0.1667, 0.3333, 0.1084], ["Ga", 0.3333, 0.6667, 0.1084], ["Ga", 0.3333, 0.1667, 0.1084], ["Ga", 0.5, 0.5, 0.1084], ["Ga", 0.6667, 0.8333, 0.1084], ["Ga", 0.5, 0.0, 0.1084], ["Ga", 0.6667, 0.3333, 0.1084], ["Ga", 0.8333, 0.6667, 0.1084], ["Ga", 0.8333, 0.1667, 0.1084], ["N", 0.1667, 0.6667, 0.1217], ["N", 0.3333, 1.0, 0.1217], ["N", 0.1667, 0.1667, 0.1217], ["N", 0.3333, 0.5, 0.1217], ["N", 0.5, 0.8333, 0.1217], ["N", 0.5, 0.3333, 0.1217], ["N", 0.6667, 0.6667, 0.1217], ["N", 0.8333, 1.0, 0.1217], ["N", 0.6667, 0.1667, 0.1217], ["N", 0.8333, 0.5, 0.1217], ["N", 0.0, 0.8333, 0.1217], ["N", 1.0, 0.3333, 0.1217], ["Ga", 0.1667, 0.6667, 0.1626], ["Ga", 0.3333, 1.0, 0.1626], ["Ga", 0.1667, 0.1667, 0.1626], ["Ga", 0.3333, 0.5, 0.1626], ["Ga", 0.5, 0.8333, 0.1626], ["Ga", 0.5, 0.3333, 0.1626], ["Ga", 0.6667, 0.6667, 0.1626], ["Ga", 0.8333, 1.0, 0.1626], ["Ga", 0.6667, 0.1667, 0.1626], ["Ga", 0.8333, 0.5, 0.1626], ["Ga", 0.0, 0.8333, 0.1626], ["Ga", 1.0, 0.3333, 0.1626], ["N", 0.0, 0.5, 0.1759], ["N", 0.1667, 0.8333, 0.1759], ["N", 0.0, 0.0, 0.1759], ["N", 0.1667, 0.3333, 0.1759], ["N", 0.3333, 0.6667, 0.1759], ["N", 0.3333, 0.1667, 0.1759], ["N", 0.5, 0.5, 0.1759], ["N", 0.6667, 0.8333, 0.1759], ["N", 0.5, 0.0, 0.1759], ["N", 0.6667, 0.3333, 0.1759], ["N", 0.8333, 0.6667, 0.1759], ["N", 0.8333, 0.1667, 0.1759], ["Ga", 0.0, 0.5, 0.2167], ["Ga", 0.1667, 0.8333, 0.2167], ["Ga", 0.0, 0.0, 0.2167], ["Ga", 0.1667, 0.3333, 0.2167], ["Ga", 0.3333, 0.6667, 0.2167], ["Ga", 0.3333, 0.1667, 0.2167], ["Ga", 0.5, 0.5, 0.2167], ["Ga", 0.6667, 0.8333, 0.2167], ["Ga", 0.5, 0.0, 0.2167], ["Ga", 0.6667, 0.3333, 0.2167], ["Ga", 0.8333, 0.6667, 0.2167], ["Ga", 0.8333, 0.1667, 0.2167], ["N", 0.1667, 0.6667, 0.2301], ["N", 0.3333, 1.0, 0.2301], ["N", 0.1667, 0.1667, 0.2301], ["N", 0.3333, 0.5, 0.2301], ["N", 0.5, 0.8333, 0.2301], ["N", 0.5, 0.3333, 0.2301], ["N", 0.6667, 0.6667, 0.2301], ["N", 0.8333, 1.0, 0.2301], ["N", 0.6667, 0.1667, 0.2301], ["N", 0.8333, 0.5, 0.2301], ["N", 0.0, 0.8333, 0.2301], ["N", 1.0, 0.3333, 0.2301], ["H", 0.3333, 1.0, 0.2514], ["H", 0.1667, 0.1667, 0.2514], ["H", 0.3333, 0.5, 0.2514], ["H", 0.5, 0.8333, 0.2514], ["H", 0.6667, 0.6667, 0.2514], ["H", 0.6667, 0.1667, 0.2514], ["H", 0.8333, 0.5, 0.2514], ["H", 0.0, 0.8333, 0.2514], ["H", 1.0, 0.3333, 0.2514], ["O", 0.8626, 0.1752, 0.6229], ["O", 0.9944, 0.8702, 0.6827], ["O", 0.7642, 0.0764, 0.8094], ["O", 0.3499, 0.3269, 0.6663], ["O", 0.5264, 0.5124, 0.9626], ["O", 0.8019, 0.915, 0.8549], ["Si", 0.8517, 0.1682, 0.6561], ["La", 0.438, 0.5477, 0.8704], ["O", 0.8044, 0.8064, 0.7756], ["La", 0.5816, 0.9074, 0.6641], ["O", 0.9881, 0.351, 0.7368], ["O", 0.8227, 0.5049, 0.9155], ["La", 0.7035, 0.675, 0.9276], ["O", 0.777, 0.4401, 0.748], ["O", 0.1691, 0.3529, 0.9598], ["O", 0.3301, 0.2952, 0.7862], ["O", 0.3664, 0.7095, 0.8544], ["La", 0.3215, 0.9038, 0.7734], ["O", 0.3807, 0.0172, 0.8249], ["La", 0.5386, 0.9152, 0.835], ["Si", 0.3076, 0.8249, 0.6332], ["O", 0.5543, 0.2358, 0.7103], ["O", 0.3236, 0.5447, 0.7], ["La", 0.5624, 0.8935, 0.9356], ["Si", 0.2121, 0.936, 0.8339], ["La", 0.9657, 0.6822, 0.874], ["O", 0.3451, 0.705, 0.9615], ["Si", 0.5421, 0.11, 0.7309], ["O", 0.6517, 0.8281, 0.6263], ["O", 0.6039, 0.7151, 0.8284], ["La", 0.1954, 0.6001, 0.8226], ["O", 0.3409, 0.1426, 0.9647], ["O", 0.9817, 0.9587, 0.6245], ["O", 0.5428, 0.5654, 0.7312], ["O", 0.9387, 0.8116, 0.9081], ["O", 0.4168, 0.7922, 0.7953], ["O", 0.1519, 0.0395, 0.8246], ["O", 0.4548, 0.7331, 0.7371], ["O", 0.2649, 0.4945, 0.7821], ["Si", 0.8, 0.0201, 0.8794], ["Si", 0.3511, 0.3548, 0.6335], ["La", 0.8767, 0.6156, 0.7822], ["O", 0.2263, 0.3771, 0.8306], ["O", 0.6208, 0.2907, 0.9623], ["O", 0.4566, 0.9689, 0.625], ["Si", 0.742, 0.7466, 0.846], ["O", 0.8862, 0.6635, 0.961], ["La", 0.2225, 0.5628, 0.9268], ["O", 0.2865, 0.0424, 0.6743], ["O", 0.0849, 0.6803, 0.9237], ["O", 0.0185, 0.0033, 0.9621], ["O", 0.8362, 0.0214, 0.6677], ["O", 0.029, 0.5157, 0.8603], ["La", 0.7984, 0.7721, 0.6557], ["La", 0.4971, 0.2071, 0.6609], ["O", 0.796, 0.1253, 0.9614], ["O", 0.9397, 0.4462, 0.8012], ["La", 0.5341, 0.3726, 0.7472], ["La", 0.5584, 0.6838, 0.7773], ["O", 0.6275, 0.4949, 0.7894], ["La", 0.1809, 0.1848, 0.8671], ["O", 0.2038, 0.3482, 0.6241], ["O", 0.537, 0.4555, 0.9072], ["O", 0.592, 0.7317, 0.6878], ["O", 0.3117, 0.6863, 0.6213], ["O", 0.076, 0.5771, 0.696], ["O", 0.4768, 0.0074, 0.9658], ["La", 0.1672, 0.8304, 0.6989], ["O", 0.3394, 0.207, 0.6214], ["Si", 0.4807, 0.6456, 0.7124], ["O", 0.4248, 0.3032, 0.8595], ["Si", 0.8173, 0.488, 0.6345], ["O", 0.1689, 0.1265, 0.9127], ["O", 0.5199, 0.1506, 0.7639], ["O", 0.3151, 0.7963, 0.6662], ["Si", 0.9372, 0.5767, 0.9403], ["O", 0.4872, 0.4919, 0.6223], ["O", 0.7733, 0.9494, 0.9096], ["La", 0.6153, 0.3202, 0.8907], ["O", 0.6845, 0.0656, 0.8725], ["O", 0.9823, 0.2984, 0.6716], ["O", 0.1798, 0.905, 0.8669], ["O", 0.6882, 0.3199, 0.8451], ["O", 0.4692, 0.6833, 0.9111], ["La", 0.3561, 0.3389, 0.9363], ["O", 0.4642, 0.1289, 0.9198], ["La", 0.9717, 0.1475, 0.935], ["Si", 0.485, 0.1471, 0.953], ["O", 0.6932, 0.123, 0.7299], ["O", 0.9514, 0.1618, 0.8779], ["O", 0.3992, 0.9651, 0.7251], ["O", 0.6797, 0.3482, 0.6218], ["O", 0.9641, 0.4938, 0.625], ["La", 0.9245, 0.9865, 0.8038], ["O", 0.0543, 0.2255, 0.79], ["O", 0.7035, 0.6473, 0.8727], ["O", 0.1746, 0.8326, 0.6227], ["O", 0.6752, 0.8173, 0.9622], ["O", 0.9809, 0.4822, 0.9596], ["La", 0.8418, 0.3709, 0.7032], ["O", 0.8711, 0.7492, 0.83], ["O", 0.7061, 0.1646, 0.6665], ["O", 0.2459, 0.3995, 0.8978], ["O", 0.8236, 0.6291, 0.6212], ["La", 0.8346, 0.2462, 0.7701], ["La", 0.4966, 0.28, 0.8171], ["La", 0.1106, 0.0866, 0.6609], ["O", 0.7865, 0.49, 0.6672], ["La", 0.1777, 0.5152, 0.6609], ["O", 0.1269, 0.7338, 0.7516], ["Si", 0.218, 0.3413, 0.7964], ["La", 0.1847, 0.5555, 0.7387], ["O", 0.1447, 0.7932, 0.8147], ["La", 0.8809, 0.3001, 0.8425], ["La", 0.1352, 0.9269, 0.9315]]}, "structure_after_r2scan": {"lattice_angstrom": [[9.567, 5.524, 0.0], [-9.567, 5.524, 0.0], [0.0, 0.0, 47.931]], "sites_fractional": [["Ga", 0.9963, 0.5003, 0.5859], ["Ga", 0.1614, 0.8331, 0.5844], ["Ga", 0.9949, 0.9956, 0.5876], ["Ga", 0.1668, 0.3341, 0.5852], ["Ga", 0.3307, 0.6671, 0.5835], ["Ga", 0.3318, 0.1694, 0.5837], ["Ga", 0.503, 0.5044, 0.5838], ["Ga", 0.6651, 0.8351, 0.5882], ["Ga", 0.4966, 0.9984, 0.5852], ["Ga", 0.6649, 0.3332, 0.5835], ["Ga", 0.8324, 0.6647, 0.5832], ["Ga", 0.835, 0.1666, 0.586], ["N", 0.1616, 0.6653, 0.5714], ["N", 0.3318, 0.0019, 0.5719], ["N", 0.1613, 0.1646, 0.5723], ["N", 0.3328, 0.5015, 0.5714], ["N", 0.4997, 0.8343, 0.572], ["N", 0.5, 0.335, 0.5708], ["N", 0.6677, 0.6711, 0.5721], ["N", 0.8313, 0.9989, 0.5726], ["N", 0.665, 0.164, 0.5729], ["N", 0.8321, 0.4979, 0.5704], ["N", 0.9976, 0.8327, 0.5715], ["N", 0.0013, 0.3361, 0.5727], ["Ga", 0.1653, 0.6661, 0.5311], ["Ga", 0.3334, 0.0003, 0.5312], ["Ga", 0.1648, 0.1658, 0.5316], ["Ga", 0.333, 0.5, 0.531], ["Ga", 0.5011, 0.8338, 0.5315], ["Ga", 0.5002, 0.3337, 0.5306], ["Ga", 0.6669, 0.6682, 0.5314], ["Ga", 0.833, 0.9992, 0.5321], ["Ga", 0.6666, 0.1658, 0.5316], ["Ga", 0.8338, 0.4999, 0.5305], ["Ga", 0.9999, 0.834, 0.5311], ["Ga", 0.0004, 0.3341, 0.5317], ["N", 0.0, 0.5, 0.5178], ["N", 0.1667, 0.8333, 0.5178], ["N", 0.0, 0.0, 0.5178], ["N", 0.1667, 0.3333, 0.5178], ["N", 0.3333, 0.6667, 0.5178], ["N", 0.3333, 0.1667, 0.5178], ["N", 0.5, 0.5, 0.5178], ["N", 0.6667, 0.8333, 0.5178], ["N", 0.5, 0.0, 0.5178], ["N", 0.6667, 0.3333, 0.5178], ["N", 0.8333, 0.6667, 0.5178], ["N", 0.8333, 0.1667, 0.5178], ["Ga", 0.0, 0.5, 0.477], ["Ga", 0.1667, 0.8333, 0.477], ["Ga", 0.0, 0.0, 0.477], ["Ga", 0.1667, 0.3333, 0.477], ["Ga", 0.3333, 0.6667, 0.477], ["Ga", 0.3333, 0.1667, 0.477], ["Ga", 0.5, 0.5, 0.477], ["Ga", 0.6667, 0.8333, 0.477], ["Ga", 0.5, 0.0, 0.477], ["Ga", 0.6667, 0.3333, 0.477], ["Ga", 0.8333, 0.6667, 0.477], ["Ga", 0.8333, 0.1667, 0.477], ["N", 0.1667, 0.6667, 0.4636], ["N", 0.3333, 1.0, 0.4636], ["N", 0.1667, 0.1667, 0.4636], ["N", 0.3333, 0.5, 0.4636], ["N", 0.5, 0.8333, 0.4636], ["N", 0.5, 0.3333, 0.4636], ["N", 0.6667, 0.6667, 0.4636], ["N", 0.8333, 1.0, 0.4636], ["N", 0.6667, 0.1667, 0.4636], ["N", 0.8333, 0.5, 0.4636], ["N", 0.0, 0.8333, 0.4636], ["N", 1.0, 0.3333, 0.4636], ["Ga", 0.1667, 0.6667, 0.4228], ["Ga", 0.3333, 1.0, 0.4228], ["Ga", 0.1667, 0.1667, 0.4228], ["Ga", 0.3333, 0.5, 0.4228], ["Ga", 0.5, 0.8333, 0.4228], ["Ga", 0.5, 0.3333, 0.4228], ["Ga", 0.6667, 0.6667, 0.4228], ["Ga", 0.8333, 1.0, 0.4228], ["Ga", 0.6667, 0.1667, 0.4228], ["Ga", 0.8333, 0.5, 0.4228], ["Ga", 0.0, 0.8333, 0.4228], ["Ga", 1.0, 0.3333, 0.4228], ["N", 0.0, 0.5, 0.4095], ["N", 0.1667, 0.8333, 0.4095], ["N", 0.0, 0.0, 0.4095], ["N", 0.1667, 0.3333, 0.4095], ["N", 0.3333, 0.6667, 0.4095], ["N", 0.3333, 0.1667, 0.4095], ["N", 0.5, 0.5, 0.4095], ["N", 0.6667, 0.8333, 0.4095], ["N", 0.5, 0.0, 0.4095], ["N", 0.6667, 0.3333, 0.4095], ["N", 0.8333, 0.6667, 0.4095], ["N", 0.8333, 0.1667, 0.4095], ["Ga", 0.0, 0.5, 0.3686], ["Ga", 0.1667, 0.8333, 0.3686], ["Ga", 0.0, 0.0, 0.3686], ["Ga", 0.1667, 0.3333, 0.3686], ["Ga", 0.3333, 0.6667, 0.3686], ["Ga", 0.3333, 0.1667, 0.3686], ["Ga", 0.5, 0.5, 0.3686], ["Ga", 0.6667, 0.8333, 0.3686], ["Ga", 0.5, 0.0, 0.3686], ["Ga", 0.6667, 0.3333, 0.3686], ["Ga", 0.8333, 0.6667, 0.3686], ["Ga", 0.8333, 0.1667, 0.3686], ["N", 0.1667, 0.6667, 0.3553], ["N", 0.3333, 1.0, 0.3553], ["N", 0.1667, 0.1667, 0.3553], ["N", 0.3333, 0.5, 0.3553], ["N", 0.5, 0.8333, 0.3553], ["N", 0.5, 0.3333, 0.3553], ["N", 0.6667, 0.6667, 0.3553], ["N", 0.8333, 1.0, 0.3553], ["N", 0.6667, 0.1667, 0.3553], ["N", 0.8333, 0.5, 0.3553], ["N", 0.0, 0.8333, 0.3553], ["N", 1.0, 0.3333, 0.3553], ["H", 0.3333, 1.0, 0.334], ["H", 0.1667, 0.1667, 0.334], ["H", 0.3333, 0.5, 0.334], ["H", 0.5, 0.8333, 0.334], ["H", 0.6667, 0.6667, 0.334], ["H", 0.6667, 0.1667, 0.334], ["H", 0.8333, 0.5, 0.334], ["H", 0.0, 0.8333, 0.334], ["H", 1.0, 0.3333, 0.334], ["Ga", 0.995, 0.4928, 0.9983], ["Ga", 0.1671, 0.8302, 0.0082], ["Ga", 0.0015, 0.0019, 0.9992], ["Ga", 0.1684, 0.3396, 0.9984], ["Ga", 0.3393, 0.6719, 0.9983], ["Ga", 0.3319, 0.1666, 0.003], ["Ga", 0.5065, 0.5054, 0.9997], ["Ga", 0.6728, 0.8326, 0.9994], ["Ga", 0.5016, 0.9991, 0.0038], ["Ga", 0.6617, 0.3296, 0.9997], ["Ga", 0.8383, 0.6641, 0.999], ["Ga", 0.8272, 0.1611, 0.9983], ["N", 0.1642, 0.6608, 0.0129], ["N", 0.3322, 0.9985, 0.0156], ["N", 0.1671, 0.1709, 0.0132], ["N", 0.3362, 0.5045, 0.0127], ["N", 0.5048, 0.8337, 0.0139], ["N", 0.4991, 0.3339, 0.0143], ["N", 0.676, 0.6683, 0.0136], ["N", 0.8362, 0.0001, 0.0135], ["N", 0.6672, 0.1677, 0.0144], ["N", 0.8311, 0.4953, 0.0125], ["N", 0.0006, 0.8332, 0.0135], ["N", 0.9976, 0.3305, 0.0123], ["Ga", 0.1664, 0.6629, 0.0545], ["Ga", 0.3346, 0.0014, 0.056], ["Ga", 0.166, 0.1679, 0.0539], ["Ga", 0.3337, 0.5001, 0.0533], ["Ga", 0.501, 0.8324, 0.0542], ["Ga", 0.5009, 0.3346, 0.0543], ["Ga", 0.6679, 0.667, 0.0538], ["Ga", 0.8332, 0.0002, 0.0536], ["Ga", 0.6684, 0.1681, 0.0544], ["Ga", 0.8328, 0.4992, 0.0535], ["Ga", 0.9974, 0.8335, 0.0547], ["Ga", 0.9994, 0.3322, 0.0531], ["N", 0.0, 0.5, 0.0675], ["N", 0.1667, 0.8333, 0.0675], ["N", 0.0, 0.0, 0.0675], ["N", 0.1667, 0.3333, 0.0675], ["N", 0.3333, 0.6667, 0.0675], ["N", 0.3333, 0.1667, 0.0675], ["N", 0.5, 0.5, 0.0675], ["N", 0.6667, 0.8333, 0.0675], ["N", 0.5, 0.0, 0.0675], ["N", 0.6667, 0.3333, 0.0675], ["N", 0.8333, 0.6667, 0.0675], ["N", 0.8333, 0.1667, 0.0675], ["Ga", 0.0, 0.5, 0.1084], ["Ga", 0.1667, 0.8333, 0.1084], ["Ga", 0.0, 0.0, 0.1084], ["Ga", 0.1667, 0.3333, 0.1084], ["Ga", 0.3333, 0.6667, 0.1084], ["Ga", 0.3333, 0.1667, 0.1084], ["Ga", 0.5, 0.5, 0.1084], ["Ga", 0.6667, 0.8333, 0.1084], ["Ga", 0.5, 0.0, 0.1084], ["Ga", 0.6667, 0.3333, 0.1084], ["Ga", 0.8333, 0.6667, 0.1084], ["Ga", 0.8333, 0.1667, 0.1084], ["N", 0.1667, 0.6667, 0.1217], ["N", 0.3333, 1.0, 0.1217], ["N", 0.1667, 0.1667, 0.1217], ["N", 0.3333, 0.5, 0.1217], ["N", 0.5, 0.8333, 0.1217], ["N", 0.5, 0.3333, 0.1217], ["N", 0.6667, 0.6667, 0.1217], ["N", 0.8333, 1.0, 0.1217], ["N", 0.6667, 0.1667, 0.1217], ["N", 0.8333, 0.5, 0.1217], ["N", 0.0, 0.8333, 0.1217], ["N", 1.0, 0.3333, 0.1217], ["Ga", 0.1667, 0.6667, 0.1626], ["Ga", 0.3333, 1.0, 0.1626], ["Ga", 0.1667, 0.1667, 0.1626], ["Ga", 0.3333, 0.5, 0.1626], ["Ga", 0.5, 0.8333, 0.1626], ["Ga", 0.5, 0.3333, 0.1626], ["Ga", 0.6667, 0.6667, 0.1626], ["Ga", 0.8333, 1.0, 0.1626], ["Ga", 0.6667, 0.1667, 0.1626], ["Ga", 0.8333, 0.5, 0.1626], ["Ga", 0.0, 0.8333, 0.1626], ["Ga", 1.0, 0.3333, 0.1626], ["N", 0.0, 0.5, 0.1759], ["N", 0.1667, 0.8333, 0.1759], ["N", 0.0, 0.0, 0.1759], ["N", 0.1667, 0.3333, 0.1759], ["N", 0.3333, 0.6667, 0.1759], ["N", 0.3333, 0.1667, 0.1759], ["N", 0.5, 0.5, 0.1759], ["N", 0.6667, 0.8333, 0.1759], ["N", 0.5, 0.0, 0.1759], ["N", 0.6667, 0.3333, 0.1759], ["N", 0.8333, 0.6667, 0.1759], ["N", 0.8333, 0.1667, 0.1759], ["Ga", 0.0, 0.5, 0.2167], ["Ga", 0.1667, 0.8333, 0.2167], ["Ga", 0.0, 0.0, 0.2167], ["Ga", 0.1667, 0.3333, 0.2167], ["Ga", 0.3333, 0.6667, 0.2167], ["Ga", 0.3333, 0.1667, 0.2167], ["Ga", 0.5, 0.5, 0.2167], ["Ga", 0.6667, 0.8333, 0.2167], ["Ga", 0.5, 0.0, 0.2167], ["Ga", 0.6667, 0.3333, 0.2167], ["Ga", 0.8333, 0.6667, 0.2167], ["Ga", 0.8333, 0.1667, 0.2167], ["N", 0.1667, 0.6667, 0.2301], ["N", 0.3333, 1.0, 0.2301], ["N", 0.1667, 0.1667, 0.2301], ["N", 0.3333, 0.5, 0.2301], ["N", 0.5, 0.8333, 0.2301], ["N", 0.5, 0.3333, 0.2301], ["N", 0.6667, 0.6667, 0.2301], ["N", 0.8333, 1.0, 0.2301], ["N", 0.6667, 0.1667, 0.2301], ["N", 0.8333, 0.5, 0.2301], ["N", 0.0, 0.8333, 0.2301], ["N", 1.0, 0.3333, 0.2301], ["H", 0.3333, 1.0, 0.2514], ["H", 0.1667, 0.1667, 0.2514], ["H", 0.3333, 0.5, 0.2514], ["H", 0.5, 0.8333, 0.2514], ["H", 0.6667, 0.6667, 0.2514], ["H", 0.6667, 0.1667, 0.2514], ["H", 0.8333, 0.5, 0.2514], ["H", 0.0, 0.8333, 0.2514], ["H", 1.0, 0.3333, 0.2514], ["O", 0.8622, 0.1776, 0.623], ["O", 0.0001, 0.8761, 0.6834], ["O", 0.7765, 0.0885, 0.81], ["O", 0.353, 0.3324, 0.6663], ["O", 0.5289, 0.515, 0.9627], ["O", 0.8111, 0.9239, 0.8546], ["Si", 0.8535, 0.1707, 0.6562], ["La", 0.4435, 0.5547, 0.8699], ["O", 0.8118, 0.8115, 0.7747], ["La", 0.5846, 0.9096, 0.6642], ["O", 0.0004, 0.3615, 0.7362], ["O", 0.8258, 0.5088, 0.9152], ["La", 0.7092, 0.6813, 0.927], ["O", 0.7876, 0.4458, 0.7482], ["O", 0.1691, 0.3547, 0.9597], ["O", 0.339, 0.2994, 0.7862], ["O", 0.3742, 0.7146, 0.8532], ["La", 0.3218, 0.9151, 0.7747], ["O", 0.385, 0.0235, 0.8262], ["La", 0.5442, 0.9208, 0.834], ["Si", 0.3115, 0.8282, 0.6333], ["O", 0.5617, 0.2379, 0.7112], ["O", 0.3291, 0.5499, 0.6991], ["La", 0.5623, 0.897, 0.9344], ["Si", 0.2167, 0.9423, 0.8355], ["La", 0.9698, 0.6861, 0.8728], ["O", 0.3438, 0.7093, 0.9614], ["Si", 0.55, 0.1132, 0.7324], ["O", 0.6557, 0.8299, 0.6262], ["O", 0.6128, 0.7267, 0.8275], ["La", 0.2006, 0.6035, 0.8217], ["O", 0.3429, 0.1457, 0.9644], ["O", 0.9889, 0.9652, 0.6249], ["O", 0.5461, 0.5644, 0.7301], ["O", 0.9423, 0.8138, 0.9078], ["O", 0.4173, 0.7978, 0.7941], ["O", 0.1554, 0.0435, 0.8251], ["O", 0.4657, 0.7386, 0.7357], ["O", 0.2741, 0.499, 0.7812], ["Si", 0.8019, 0.0234, 0.8794], ["Si", 0.3535, 0.3571, 0.6335], ["La", 0.8854, 0.6238, 0.7823], ["O", 0.2246, 0.3785, 0.8296], ["O", 0.6217, 0.2929, 0.9619], ["O", 0.4603, 0.9716, 0.6247], ["Si", 0.7487, 0.7554, 0.8456], ["O", 0.8873, 0.6667, 0.9609], ["La", 0.2234, 0.5664, 0.9259], ["O", 0.2907, 0.0499, 0.6754], ["O", 0.0884, 0.6856, 0.9236], ["O", 0.0223, 0.0035, 0.9617], ["O", 0.8406, 0.0246, 0.6675], ["O", 0.0356, 0.5219, 0.8608], ["La", 0.8047, 0.7758, 0.6563], ["La", 0.5019, 0.2137, 0.6621], ["O", 0.8012, 0.1317, 0.961], ["O", 0.9506, 0.4528, 0.8015], ["La", 0.5452, 0.3783, 0.748], ["La", 0.5655, 0.69, 0.7763], ["O", 0.636, 0.5019, 0.7895], ["La", 0.1826, 0.1925, 0.8662], ["O", 0.2059, 0.3502, 0.6241], ["O", 0.5405, 0.4637, 0.9072], ["O", 0.5979, 0.732, 0.6866], ["O", 0.3141, 0.6885, 0.6215], ["O", 0.0815, 0.5851, 0.6958], ["O", 0.4797, 0.0104, 0.9658], ["La", 0.1723, 0.8372, 0.6998], ["O", 0.3424, 0.2094, 0.6217], ["Si", 0.487, 0.6472, 0.7114], ["O", 0.4275, 0.3112, 0.8596], ["Si", 0.819, 0.4905, 0.6346], ["O", 0.1718, 0.134, 0.9121], ["O", 0.5277, 0.1562, 0.7651], ["O", 0.3208, 0.804, 0.6664], ["Si", 0.9399, 0.5818, 0.9399], ["O", 0.4892, 0.4937, 0.6221], ["O", 0.7746, 0.9491, 0.9095], ["La", 0.6168, 0.3247, 0.8908], ["O", 0.684, 0.0656, 0.8729], ["O", 0.9859, 0.3011, 0.6712], ["O", 0.1838, 0.9145, 0.8686], ["O", 0.6949, 0.3298, 0.8464], ["O", 0.466, 0.6884, 0.911], ["La", 0.3584, 0.3446, 0.9356], ["O", 0.4647, 0.1276, 0.9196], ["La", 0.9756, 0.1489, 0.9344], ["Si", 0.4862, 0.1491, 0.9527], ["O", 0.701, 0.1258, 0.7313], ["O", 0.9523, 0.1678, 0.8791], ["O", 0.4054, 0.9693, 0.7265], ["O", 0.6813, 0.3504, 0.6219], ["O", 0.9659, 0.497, 0.625], ["La", 0.9296, 0.9923, 0.8029], ["O", 0.0633, 0.228, 0.7876], ["O", 0.7063, 0.6553, 0.8723], ["O", 0.1778, 0.8345, 0.6228], ["O", 0.6741, 0.8208, 0.9618], ["O", 0.9823, 0.4865, 0.9594], ["La", 0.848, 0.3764, 0.7038], ["O", 0.8763, 0.7546, 0.8297], ["O", 0.7082, 0.1659, 0.667], ["O", 0.2485, 0.4055, 0.8976], ["O", 0.8248, 0.6315, 0.6212], ["La", 0.8486, 0.2555, 0.7702], ["La", 0.5038, 0.2864, 0.8175], ["La", 0.1145, 0.0941, 0.662], ["O", 0.7887, 0.4923, 0.6673], ["La", 0.1808, 0.5191, 0.6613], ["O", 0.13, 0.7419, 0.7524], ["Si", 0.2248, 0.3448, 0.7954], ["La", 0.1953, 0.5669, 0.7388], ["O", 0.1481, 0.7968, 0.8171], ["La", 0.8855, 0.306, 0.8433], ["La", 0.1433, 0.9332, 0.929]]}, "definitions": "The barrier for holes is the channel's valence edge less the insulator's, and that for electrons is the insulator's conduction edge less the channel's. By our own rule, the glass's valence edge passes over one filled level for every 20 anions, which in oxides usually puts it 0.2 to 0.7 eV under the highest, and with nitrogen can put it further. Its conduction edge passes over up to as many empty levels that are spread over fewer than ten atoms.", "run_times": ["r²SCAN and HSE06 on the channel's crystal (4 atoms): 11 s on 16 vCPUs (Intel Xeon).", "melt, quench and vibrations of the glass with PET-MAD, 6 runs (98 atoms): 1,743 to 2,119 s each on 4 vCPUs (AMD EPYC).", "r²SCAN relaxation of the glass in the DFT code, 6 runs (98 atoms): 202 to 848 s each on 16 vCPUs (AMD EPYC, Intel Xeon).", "levels of the glass in the DFT code, once with HSE06 and twice with dielectric-dependent PBE0, 6 runs (98 atoms): 207 to 514 s each on 16 vCPUs (AMD EPYC).", "melt and quench of the insulator on the channel with PET-MAD, 10 runs (283 atoms): 1,240 to 1,668 s each on 16 vCPUs (AMD EPYC).", "r²SCAN relaxation of the stack in the DFT code, 10 runs (373 atoms): 466 to 1,004 s each on 16 vCPUs (AMD EPYC, Intel Xeon)."]}